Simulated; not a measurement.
{"formula": "Cs2Sr3I8", "space_group": "C2/m", "property": "spin–orbit splittings at the band edges", "method": {"name": "r²SCAN with spin–orbit coupling", "program": "dft", "known_error": "In our tests on 11 semiconductors with no atom heavier than tellurium, r²SCAN's split-off energies were typically 5% under the measured ones (in Carrier and Wei, arXiv:cond-mat/0403409), while its gaps are usually too narrow, and its spin splittings have had only one test against measurement (Sakano et al., arXiv:1205.3005)."}, "notes": ["The bands, and so the gap, were made self-consistent with spin–orbit coupling, with no atom moved.", "The crystal has an inversion, which with time reversal keeps every level twofold, so no band's spins are split.", "The remaining notes are on the crystal's structure and ground state.", "The gap of a halide in r²SCAN+rVV10 is typically 25 to 35% too narrow, by our tests.", "With spin–orbit coupling a gap in r²SCAN+rVV10 is usually too narrow, so it needn't be nearer the real one than the gap without."], "structure": {"cell": {"a": 18.334, "b": 9.583, "c": 8.33, "beta": 107.9}, "sites": [["Cs", "4i", 0.2623, 0, 0.8312], ["Sr", "2a", 0, 0, 0], ["Sr", "4h", 0, 0.2588, 0.5], ["I", "4i", 0.1029, 0, 0.403], ["I", "4i", 0.3827, 0, 0.5383], ["I", "8j", 0.1038, 0.2364, 0.8959]], "relaxed_in": "r²SCAN+rVV10", "starting_structure": "a calculated one from the Alexandria database"}, "values": {"r²SCAN_gap_without_the_coupling_eV": 4.64, "r²SCAN_gap_with_the_coupling_eV": 4.42, "valence_top_at": "Γ", "conduction_bottom_at": "Γ", "valence_spin_splitting_meV": 0, "valence_spin_splitting_coefficient_α_eV_Å": 0, "conduction_spin_splitting_meV": 0, "conduction_spin_splitting_coefficient_α_eV_Å": 0}, "ground_state": {"method": "r²SCAN+rVV10", "program": "dft", "energy_above_hull_meV_per_atom": 54, "magnetic_order": "none"}, "notes_on_the_results": {"notes": ["Without the coupling, neither edge is a threefold level that lies clear of the other bands, so no split-off energy is given."]}, "run_times": {"this_property": ["r²SCAN single point (13 atoms, 16 k-points): 21 s on 4 vCPUs (Intel Xeon).", "r²SCAN single point (13 atoms, 60 k-points): 7 s on 16 vCPUs (AMD EPYC).", "r²SCAN single point with band energies, 2 runs (13 atoms, 16 k-points): 13 s (bands at 55 k-points) and 19 s (bands at 30 k-points) on 16 vCPUs.", "r²SCAN+SOC single point with band energies (13 atoms, 16 k-points, with a search for the band edges over many further k-points): 39 s on 16 vCPUs (AMD EPYC).", "Together these used 22 vCPU-minutes."]}}